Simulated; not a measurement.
{"formula": "Hf2Ni3Ag", "space_group": "P4mm", "property": "relaxed structure and formation energy", "method": {"name": "r²SCAN", "program": "dft", "known_error": "On alloys and other crystals with few anions or none in our tests, it missed measured formation enthalpies by 0.05 eV per atom and volumes by 1.5% on average. Its competing phases and elements may have used any of our builds. Put on one zero, their energies agreed within 0.13 meV per atom in nine of ten, but about one magnetic run in fifty ended in another state."}, "notes": ["A learned potential took the relaxation's first steps, and DFT finished it. No distortion of lower symmetry was looked for, except any that an order of spins or orbitals brings, so the crystal may be unstable against one.", "The values with spin–orbit coupling rest on a further run, with no atom moved. All the others leave it out.", "The hull is built from a list of measured and predicted phases of these elements, in the same method. Most of those were relaxed by a learned potential and then loosely by DFT, which in a few left the potential's cell as it was.", "In our tests the cohesive energies of 22 transition metals missed by 0.4 eV per atom on average, and a compound carries its elements' errors in proportion.", "The states at the Fermi level are averaged over about 0.1 eV.", "A label such as Hf1 counts that element's sites, in the structure's order.", "The formation energy is relative to hcp Hf, ferromagnetic fcc Ni and fcc Ag.", "Our list of phases has no other structure of this formula, so none was compared."], "values": {"formation_energy_eV_per_atom": -0.311, "energy_above_hull_meV_per_atom": 105, "cohesive_energy_eV_per_atom": 5.24, "band_gap_eV": 0.0, "states_at_fermi_level_per_eV_per_atom": 0.39, "unenhanced_sommerfeld_coefficient_mJ_per_K2_per_mol_of_atoms": 0.91, "density_g_per_cm3": 11.8, "volume_Å3_per_atom": 15.03, "magnetic_order": "none", "formation_energy_with_spin_orbit_eV_per_atom": -0.318, "band_gap_with_spin_orbit_eV": 0.0, "states_at_fermi_level_with_spin_orbit_per_eV_per_atom": 0.38, "dimensions_of_bonding": 3, "is_polar": true, "nearest_neighbours_Å": {"Hf–Ni": 2.57, "Ni–Ni": 2.66, "Ni–Ag": 2.75}, "neighbours": {"Hf1": "6 Ni (1 at 2.57, 4 at 2.61 and 1 at 3.19 Å), 4 Ag at 2.88 Å and 4 Hf at 3.27 Å", "Hf2": "9 Ni (4 at 2.66 and 5 at 2.68 Å), 1 Ag at 2.83 Å and 4 Hf at 3.27 Å", "Ni1": "5 Hf (1 at 2.57 and 4 at 2.66 Å) and 5 Ni (1 at 2.66 and 4 at 2.69 Å)", "Ni2": "1 Ni at 2.66 Å, 5 Hf (4 at 2.68 and 1 at 3.19 Å) and 4 Ag at 2.75 Å", "Ni3": "5 Hf (4 at 2.61 and 1 at 2.68 Å), 4 Ni at 2.69 Å and 1 Ag at 2.91 Å", "Ag": "5 Ni (4 at 2.75 and 1 at 2.91 Å), 5 Hf (1 at 2.83 and 4 at 2.88 Å) and 4 Ag at 3.27 Å"}, "lowest_mixture_of_other_formulas": [{"formula": "HfNi", "space_group": "Cmcm", "share_of_atoms": 0.5, "formation_energy_eV_per_atom": -0.5, "structure_is_from": "the Materials Project"}, {"formula": "HfNi3", "space_group": "R-3m", "share_of_atoms": 0.333, "formation_energy_eV_per_atom": -0.498, "structure_is_from": "the Materials Project"}, {"formula": "Ag", "share_of_atoms": 0.167}], "energy_above_that_mixture_meV_per_atom": 105}, "structure": {"cell": {"a": 3.273, "c": 8.417}, "sites": [["Hf", "1a", 0, 0, 0], ["Hf", "1b", 0.5, 0.5, 0.4606], ["Ni", "1a", 0, 0, 0.3052], ["Ni", "1a", 0, 0, 0.6213], ["Ni", "1b", 0.5, 0.5, 0.1424], ["Ag", "1b", 0.5, 0.5, 0.7968]], "relaxed_in": "r²SCAN", "before_relaxation": {"source": "a calculated one from the Open Quantum Materials Database", "space_group": "P4mm", "cell": {"a": 3.295, "c": 8.462}, "sites": [["Hf", "1a", 0, 0, 0], ["Hf", "1b", 0.5, 0.5, 0.4602], ["Ni", "1a", 0, 0, 0.3059], ["Ni", "1a", 0, 0, 0.6204], ["Ni", "1b", 0.5, 0.5, 0.142], ["Ag", "1b", 0.5, 0.5, 0.7971]]}}, "notes_on_the_results": {"notes": ["No lower state came from starting with parallel or opposed spins."]}, "run_times": {"relaxation_and_ground_state": ["The learned potential PET-OMat, first guess at the structure, which DFT may not use (6 atoms): 11 s on 4 vCPUs (AMD EPYC).", "r²SCAN single point, 12 runs: from 12 s (6 atoms, 384 k-points, light settings) to 2.5 min (12 atoms, 192 k-points, spin-polarised, light settings) on 4 vCPUs (Intel Xeon), summing to 9.7 min.", "r²SCAN relaxation (6 atoms, 384 k-points, 5 steps): 37 s on 4 vCPUs (Intel Xeon).", "r²SCAN single point with band energies (6 atoms, 486 k-points, bands at 234 k-points): 36 s on 4 vCPUs (Intel Xeon).", "r²SCAN single point with density of states (6 atoms, 200 k-points, 1,600-point k-mesh for the density of states): 55 s on 4 vCPUs (Intel Xeon).", "r²SCAN+SOC single point with density of states (6 atoms, 200 k-points, 1,600-point k-mesh for the density of states): 20 s on 16 vCPUs (AMD EPYC).", "Together these used 53 vCPU-minutes."]}}